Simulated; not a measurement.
{"formula": "EuF2", "space_group": "Fm-3m", "property": "Bader charges", "method": {"name": "r²SCAN, with Bader's analysis of the density", "program": "our DFT code", "known_error": "In our tests on over 100 crystals, our DFT code's and VASP's mean charges of an element differed by 0.01 e in the median, and by about 0.3 e at most, in perchlorates, where our DFT code's match a calculation with all the electrons."}, "notes": ["A Bader charge is not an oxidation state: in a salt it's usually smaller, and in an alloy it also counts how the atoms share the space.", "Our own script averages the atoms' charges, and gives any maximum of the density on a bond between two like atoms of a non-metal or metalloid to those atoms.", "The remaining notes are on the crystal's structure and ground state.", "r²SCAN can make the volume of a compound of divalent Eu 5% too small.", "Going by its formulas, the lowest mixture of competing phases holds more trivalent Eu than the crystal does. r²SCAN binds that ion too weakly, and so puts the crystal too low against that mixture, by up to about 60 meV per atom.", "r²SCAN puts europium's filled 4f states too high, so the real gap may be much wider than r²SCAN's.", "r²SCAN can choose the wrong magnetic order, or give one to a crystal that really has none."], "caution": "The crystal's structure or ground state is in some doubt; see the notes after the results.", "structure": {"cell": {"a": 5.807}, "sites": [["Eu", "4a", 0, 0, 0], ["F", "8c", 0.25, 0.25, 0.25]], "relaxed_in": "r²SCAN", "starting_structure": "a measured one from the Crystallography Open Database"}, "values": {"mean_charges_e": {"Eu": 1.7, "F": -0.85}, "mean_basin_volumes_Å3": {"Eu": 18.3, "F": 15.3}}, "ground_state": {"method": "r²SCAN", "program": "our DFT code", "energy_above_hull_meV_per_atom": 0, "magnetic_order": "ferromagnetic", "kind_of_order_is_decided_in_this_method": false}, "notes_on_the_results": {"notes": ["The remaining notes are on the crystal's structure and ground state.", "The magnetic order is undecided, since the lowest states are too close to rank with confidence.", "The gap depends on the order: in r²SCAN and on the same k-points, another state, with opposed spins and no net moment, has a gap of 0.30 eV."]}, "run_times": {"this_property": ["Our DFT code, r²SCAN single point with Bader charges (3 atoms, 16×16×16 k-mesh, spin-polarised): 24 s on 4 vCPUs (AMD EPYC)."]}}